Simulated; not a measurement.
{"title": "First ligand exchange, on Ge(100)-(2×1), with one OH and one H on each dimer, and every OH on the same side of the row: SiH₂(NEt₂)₂ binds at O–H and loses NEt₂ as HNEt₂", "sort": "first ligand exchange", "process": "Steps of this sort occur in a precursor's half-cycle of atomic layer deposition. These molecules and this surface are one of many combinations that were calculated for comparison, and need not be a working process.", "equation": "O–H* + SiH₂(NEt₂)₂ → O–SiH₂(NEt₂)* + HNEt₂", "notation": "A star marks what is bound to the surface. NEt₂ is diethylamido.", "surface": "Ge(100)-(2×1), with one OH and one H on each dimer, and every OH on the same side of the row", "molecules": ["SiH₂(NEt₂)₂, bis(diethylamino)silane (BDEAS)", "HNEt₂, diethylamine"], "series": [{"series": "on several surfaces: SiH₂(NEt₂)₂ binds at X–H and loses NEt₂ as HNEt₂", "what_changes": "the surface", "here": "Ge(100)-(2×1), with one OH and one H on each dimer, and every OH on the same side of the row"}, {"series": "on Ge(100)-(2×1), with one OH and one H on each dimer, and every OH on the same side of the row: SiH₂L₂ binds at O–H and loses L as HL", "what_changes": "the ligand L", "here": "NEt₂"}], "method": {"slab": "The slab was cut from the bulk crystal, with 7 atomic layers and an H-capped back. The lowest 2 layers and their H are held. The best arrangements from annealing with the learned potential PET-MAD-S were at most 0.01 eV lower in DFT. The cell has r²SCAN+rVV10's own lattice constants. For this record DFT relaxed all but the 32 held atoms of the slab's 84 (Ge₅₆H₂₄O₄), in a periodic cell of 11.31 by 11.31 Å at 90° (1.28 nm²) that is 30 Å high.", "dft": "Plane-wave PAW DFT in our DFT code, with a cutoff of 540 eV (around which the plane waves fade out), a 2×2 mesh of k-points shifted from Γ by 0.5 and 0.5 of a step, Gaussian smearing of 0.01 eV and a dipole correction. Each gas is one molecule in a box, at the same cutoff. Structures were converged on r²SCAN+rVV10's own forces, to 0.03 eV/Å unless a doubt says otherwise, by our optimiser, in which a learned potential only chooses the next point. Each energy is then a single point with a search for lower electronic states, magnetic ones included. The values in HSE06-D3(BJ), rev-vdW-DF2, RPBE and ωB97M-V are such single points on r²SCAN+rVV10's structures, and not those methods' own minima or saddles. RPBE has no dispersion term, so can put a state that dispersion binds, as it does a large adsorbed molecule, far too high.", "search": "Paths were searched with the potential PET-MAD (PET-MAD-S 1.6, learned from r²SCAN without spin), with D3(BJ) added. From 2 choices of reacting atoms it relaxed 310 poses with the bonds half made, tried to climb from 34 of them to saddles, and drove the bonds from 20 other starts, and found 54 paths, repeats included. A second learned potential made 170 further searches for saddles and relaxed 200 poses of the adsorbed gas. 10 of the lowest paths were then tried in DFT. The record gives one that runs downhill from the gas if there is one, and otherwise the lowest, preferring those without side reactions. Each saddle has a negative curvature in DFT, and was followed down on both sides. A lower path, or another reaction altogether, may exist. Any barrier between the gas and the path's start wasn't searched for in DFT.", "zero_point_terms": "They are harmonic, from the vibrations of 14 atoms at and around the reacting bonds, with all the others held. Each is for r²SCAN+rVV10's own states, and needn't suit a method whose value is between others. None is given for a value whose free molecule isn't wholly among those atoms.", "warnings": "The optimiser's points go through the program's interface for dynamics, which can warn of a trajectory's energy whenever the search jumps to an unrelated structure. A real change of electronic state at a given structure shows against its single point, and is then listed as a doubt."}, "known_errors": ["This sort of step missed our check against measurements. Against 4 measured apparent activation energies, of silanes with silica's OH and of water with Al–CH₃, with zero-point terms added, r²SCAN+rVV10 was off by 0.27 eV on average (31% of their mean size), and too low in 2. On the same structures the error was 0.26 eV (30%) in HSE06-D3(BJ), 0.28 eV (33%) in rev-vdW-DF2, 0.48 eV (56%) in RPBE. Of 5 differences over 0.3 eV between those cases, r²SCAN+rVV10 had the right sign in 3, and was off by 0.45 eV (55%) on average. One reference was measured in supercritical CO₂, and one is our slope through two measured rates. No barrier of a metal precursor, or on a nitride, was checked. As a rough test of energies, one molecule's ligand exchanges in r²SCAN+rVV10 released this share of a whole cycle's measured heat, which includes the film's condensation: 72% for Al₂O₃.", "In 97 random steps of this kind, searched with one potential, a second search with twice the tries found a path more than 0.1 eV lower, or one with no barrier, in 16, where barriers averaged 0.9 eV. Three slower ones hadn't ended, and neither search can find a mechanism that wasn't among its routes.", "On our structures, mostly of non-metals, VASP's single points repeated 133 of r²SCAN+rVV10's barriers to 0.008 eV on average (1% of their mean size), and 159 reaction energies to 0.012 eV (1%). A finer k-mesh moved such values by under 0.01 eV on average (under 1%), and by 0.17 eV at most.", "Energies are electronic ones, extrapolated to no smearing, with no zero-point, thermal or entropy terms and no spin–orbit coupling. They hold for this slab and coverage, and the slab's size wasn't varied for this case."], "doubts": ["Some of these results are doubtful; see the notes after them."], "reacting_bonds": {"site_and_mechanism": "at an OH bonded to one Ge, with that group's own hydrogen", "bonds_to_form": ["H82–N105", "Si85–O81"], "bonds_to_break": ["O81–H82"], "bonds_free_to_break_or_stay": ["Si85–N105"]}, "outcome": "Two saddles were found on the path.", "values": [{"quantity": "barrier", "definition": "The energy of saddle 1 less that of the adsorbed complex. It's the path's largest rise from a minimum to a later saddle. The path itself starts 0.08 eV above the latter, and no barrier between those two was calculated.", "eV": {"r²SCAN+rVV10": 0.45, "HSE06-D3(BJ)": 0.5, "rev-vdW-DF2": 0.4, "RPBE": 0.53, "ωB97M-V": 0.53}, "agreement": "The slab's 4 methods with dispersion span 0.13 eV, or 29% of r²SCAN+rVV10's value.", "zero_point_term_to_add_eV": {"r²SCAN+rVV10": 0.01}}, {"quantity": "saddle's energy from the gas", "definition": "The energy of saddle 1 less that of the reactants apart. It's negative where the saddle lies below the gas's level.", "eV": {"r²SCAN+rVV10": -0.42, "HSE06-D3(BJ)": -0.43, "rev-vdW-DF2": -0.42, "RPBE": 1.02, "ωB97M-V": -0.37}, "agreement": "The slab's 4 methods with dispersion agree on the sign, and span 0.06 eV, or 14% of r²SCAN+rVV10's value. RPBE, without dispersion, has the opposite sign to r²SCAN+rVV10."}, {"quantity": "reverse barrier", "definition": "The energy of saddle 1 less that of the path's end. It's the largest such rise on the way back from the path's end.", "eV": {"r²SCAN+rVV10": 0.91, "HSE06-D3(BJ)": 0.99, "rev-vdW-DF2": 0.77, "RPBE": 1.11, "ωB97M-V": 1.06}, "agreement": "The slab's 4 methods with dispersion span 0.29 eV, or 32% of r²SCAN+rVV10's value.", "zero_point_term_to_add_eV": {"r²SCAN+rVV10": -0.01}}, {"quantity": "largest rise", "definition": "Each method's own largest rise from one state to a later one, between the reactants and the products, among the states that it calculated. In r²SCAN+rVV10 it's from the adsorbed complex to saddle 1.", "eV": {"r²SCAN+rVV10": 0.45, "HSE06-D3(BJ)": 0.5, "rev-vdW-DF2": 0.4, "RPBE": 1.02, "ωB97M-V": 0.53}, "agreement": "The slab's 4 methods with dispersion span 0.13 eV, or 29% of r²SCAN+rVV10's value.", "zero_point_term_to_add_eV": {"r²SCAN+rVV10": 0.01}}, {"quantity": "adsorption energy", "definition": "The energy of the adsorbed complex less that of the reactants apart. It's negative where the gas binds, before it reacts. Only places near the reacting sites were searched.", "eV": {"r²SCAN+rVV10": -0.87, "HSE06-D3(BJ)": -0.93, "rev-vdW-DF2": -0.82, "RPBE": 0.49, "ωB97M-V": -0.9}, "agreement": "The slab's 4 methods with dispersion agree on the sign, and span 0.11 eV, or 13% of r²SCAN+rVV10's value. RPBE, without dispersion, has the opposite sign to r²SCAN+rVV10."}, {"quantity": "reaction energy", "definition": "The energy of the products apart less that of the reactants apart. It's negative where the step releases energy. The surface after was relaxed from this path's end, and may not be in its lowest form.", "eV": {"r²SCAN+rVV10": -0.9, "HSE06-D3(BJ)": -0.99, "rev-vdW-DF2": -0.82, "RPBE": -0.41, "ωB97M-V": -0.96}, "agreement": "The slab's 4 methods with dispersion agree on the sign, and span 0.17 eV, or 19% of r²SCAN+rVV10's value. RPBE, without dispersion, has the same sign as r²SCAN+rVV10."}, {"quantity": "reaction energy to the lowest product found", "definition": "The same equation's energy, to the lowest product of a separate search over sites and conformers, which a learned potential proposed and DFT relaxed. No path to that product was calculated. This case's series take this value. Its route or site, before it relaxed: at an OH bonded to one Ge, with that group's own hydrogen. In it O81 is bonded to Si85 and Ge55; Si85 is bonded to H86, H87, O81 and N90.", "eV": {"r²SCAN+rVV10": -1.05, "HSE06-D3(BJ)": -1.09, "rev-vdW-DF2": -0.95, "RPBE": -0.43, "ωB97M-V": -1.04}, "agreement": "The slab's 4 methods with dispersion agree on the sign, and span 0.14 eV, or 13% of r²SCAN+rVV10's value. RPBE, without dispersion, has the same sign as r²SCAN+rVV10."}, {"quantity": "reaction energy before anything leaves", "definition": "The energy of the path's end less that of the reactants apart.", "eV": {"r²SCAN+rVV10": -1.32, "HSE06-D3(BJ)": -1.42, "rev-vdW-DF2": -1.19, "RPBE": -0.09, "ωB97M-V": -1.42}, "agreement": "The slab's 4 methods with dispersion agree on the sign, and span 0.23 eV, or 17% of r²SCAN+rVV10's value. RPBE, without dispersion, has the same sign as r²SCAN+rVV10."}, {"quantity": "desorption energy of what leaves", "definition": "The energy of the products apart less that of the path's end. It includes the surface's relaxation afterwards, and no barrier to it was searched for.", "eV": {"r²SCAN+rVV10": 0.42, "HSE06-D3(BJ)": 0.43, "rev-vdW-DF2": 0.37, "RPBE": -0.32, "ωB97M-V": 0.46}, "agreement": "The slab's 4 methods with dispersion agree on the sign, and span 0.09 eV, or 21% of r²SCAN+rVV10's value. RPBE, without dispersion, has the opposite sign to r²SCAN+rVV10."}], "notes": ["No rate is given, since the barrier or the vibrations that were calculated don't support one."], "states": {"about": "All of these are r²SCAN+rVV10's, unless a key names another method. An atom's number is its place in the cell, and a bonded neighbour is any atom within about 1.3 times the sum of the covalent radii, which at a saddle can be a mere contact. Energies count from the surface before the step, with any arriving gas far away. An imaginary wavenumber is from DFT's curvature along a direction that the optimiser's model gave, so its size is a lower limit. Stiff vibrations are the harmonic ones above 1300 cm⁻¹, of the atoms around the reacting bonds alone. Bader's charges are left out where their basins were doubtful, and on a slab with covalent bonds between like atoms, where their signs can mislead. Löwdin's are on another scale, and are too positive by the electrons that their orbitals miss, as their mean shows. A slab's gap and edges are those of the whole thin slab at its k-points, surface states and underside included, so they aren't the material's own. Those points omit Γ, so they can overstate even the slab's gap, and serve only to compare states. Where a molecule has no bound empty level, its LUMO is a state of its box. The dipole is the whole cell's, and is positive where its positive end is on top.", "in_order": [{"state": "the surface before the step", "is": "a minimum", "lengths_Å": {"O81–H82": 0.96}, "stiff_vibrations_per_cm": [3786], "bonded_neighbours_Å": {"O81": "H82 0.96, Ge55 1.80", "H82": "O81 0.96"}, "loewdin_charges_e": {"O81": -0.72, "H82": 0.42, "mean of all atoms": 0.03}, "gap_eV": {"r²SCAN+rVV10": 1.4, "HSE06-D3(BJ)": 1.8}, "band_edges_from_the_vacuum_eV": {"r²SCAN+rVV10": {"highest_filled": -5.07, "lowest_empty": -3.67}, "HSE06-D3(BJ)": {"highest_filled": -5.31, "lowest_empty": -3.5}}, "dipole_e_Å": -0.13}, {"state": "the arriving gas", "is": "a molecule of SiC₈H₂₂N₂", "lengths_Å": {"Si85–N105": 1.71}, "bonded_neighbours_Å": {"Si85": "H86 1.49, H87 1.49, N90 1.71, N105 1.71", "N105": "C104 1.45, C106 1.46, Si85 1.71"}, "loewdin_charges_e": {"Si85": 1.07, "N105": -0.5, "mean of all atoms": 0.04}, "homo_lumo_gap_eV": {"r²SCAN+rVV10": 4.79, "HSE06-D3(BJ)": 5.15}}, {"state": "the adsorbed complex", "is": "a minimum off the path, the lowest that was found with the gas whole, which may lie at another site", "energy_eV": -0.87, "lengths_Å": {"Si85–N105": 1.74, "N105–H82": 1.8, "Si85–H82": 2.52}, "bonded_neighbours_Å": {"H82": "O81 0.99", "Si85": "H87 1.48, H86 1.49, N90 1.71, N105 1.74", "N105": "C104 1.47, C106 1.47, Si85 1.74"}, "loewdin_charges_e": {"H82": 0.37, "Si85": 1.05, "N105": -0.47, "mean of all atoms": 0.03}, "gap_eV": {"r²SCAN+rVV10": 1.39, "HSE06-D3(BJ)": 1.79}, "dipole_e_Å": 0.24}, {"state": "the path's start", "is": "a minimum", "energy_eV": -0.79, "lengths_Å": {"H82–N105": 1.81, "Si85–O81": 3.15, "O81–H82": 0.99, "Si85–N105": 1.75}}, {"state": "saddle 1", "is": "a saddle", "energy_eV": -0.42, "lengths_Å": {"H82–N105": 1.07, "Si85–O81": 2.45, "O81–H82": 1.56, "Si85–N105": 1.88}, "angles_deg": {"O81–H82–N105": 137, "Si85–N105–H82": 93, "H82–O81–Si85": 62, "N105–Si85–O81": 68}, "imaginary_wavenumber_per_cm": 83, "bonded_neighbours_Å": {"O81": "Ge55 1.74", "H82": "N105 1.07", "Si85": "H87 1.47, H86 1.47, N90 1.72, N105 1.88", "N105": "H82 1.07, C106 1.48, C104 1.49, Si85 1.88"}, "loewdin_charges_e": {"O81": -0.82, "H82": 0.33, "Si85": 1.05, "N105": -0.34, "mean of all atoms": 0.03}, "gap_eV": {"r²SCAN+rVV10": 1.35, "HSE06-D3(BJ)": 1.75}, "dipole_e_Å": 0.77}, {"state": "intermediate 1", "is": "a minimum", "energy_eV": -0.77, "lengths_Å": {"H82–N105": 1.02, "Si85–O81": 1.78, "O81–H82": 2.14, "Si85–N105": 1.98}}, {"state": "saddle 2", "is": "a saddle", "energy_eV": -0.64, "lengths_Å": {"H82–N105": 1.02, "Si85–O81": 1.73, "O81–H82": 2.02, "Si85–N105": 2.19}, "angles_deg": {"O81–H82–N105": 98, "Si85–N105–H82": 97, "H82–O81–Si85": 84, "N105–Si85–O81": 74}, "imaginary_wavenumber_per_cm": 74, "bonded_neighbours_Å": {"O81": "Si85 1.73, Ge55 1.78", "H82": "N105 1.02", "Si85": "H87 1.50, H86 1.52, O81 1.73, N90 1.77, N105 2.19", "N105": "H82 1.02, C106 1.47, C104 1.49, Si85 2.19"}, "loewdin_charges_e": {"O81": -0.79, "H82": 0.32, "Si85": 1.12, "N105": -0.33, "mean of all atoms": 0.03}, "gap_eV": {"r²SCAN+rVV10": 1.39, "HSE06-D3(BJ)": 1.79}, "dipole_e_Å": 0.51}, {"state": "the path's end", "is": "a minimum", "energy_eV": -1.32, "lengths_Å": {"H82–N105": 1.02, "Si85–O81": 1.65, "O81–H82": 2.37, "Si85–N105": 3.57}, "bonded_neighbours_Å": {"O81": "Si85 1.65, Ge55 1.80", "H82": "N105 1.02", "Si85": "H87 1.49, H86 1.50, O81 1.65, N90 1.69", "N105": "H82 1.02, C106 1.46, C104 1.46"}, "loewdin_charges_e": {"O81": -0.77, "H82": 0.28, "Si85": 1.16, "N105": -0.41, "mean of all atoms": 0.03}, "gap_eV": {"r²SCAN+rVV10": 1.39, "HSE06-D3(BJ)": 1.79}, "dipole_e_Å": 0.02}, {"state": "the surface after the step", "is": "a minimum", "lengths_Å": {"Si85–O81": 1.65}, "stiff_vibrations_per_cm": [2148, 2166], "bonded_neighbours_Å": {"O81": "Si85 1.65, Ge55 1.80", "Si85": "H87 1.49, H86 1.49, O81 1.65, N90 1.69"}, "loewdin_charges_e": {"O81": -0.77, "Si85": 1.16, "mean of all atoms": 0.03}, "gap_eV": {"r²SCAN+rVV10": 1.39, "HSE06-D3(BJ)": 1.79}, "band_edges_from_the_vacuum_eV": {"r²SCAN+rVV10": {"highest_filled": -4.83, "lowest_empty": -3.44}, "HSE06-D3(BJ)": {"highest_filled": -5.07, "lowest_empty": -3.28}}, "dipole_e_Å": 0.04}, {"state": "the leaving gas", "is": "a molecule of C₄H₁₁N", "lengths_Å": {"H82–N105": 1.02}, "bonded_neighbours_Å": {"H82": "N105 1.02", "N105": "H82 1.02, C106 1.46, C104 1.46"}, "loewdin_charges_e": {"H82": 0.29, "N105": -0.42, "mean of all atoms": 0.04}, "homo_lumo_gap_eV": {"r²SCAN+rVV10": 5.15, "HSE06-D3(BJ)": 5.58}}]}, "structures": {"about": "Positions in Å of the reacting groups and the atoms that hold them, with the vacuum along +z. The slab is periodic in its plane, so two bonded atoms may be printed a cell apart. The minima and saddles are r²SCAN+rVV10's.", "the path's start": "Ge55 0.65 -0.49 15.27; O81 0.72 0.33 16.86; H82 0.16 0.01 17.62; Si85 -1.90 1.29 18.32; H86 -2.51 0.63 17.14; H87 -0.94 2.37 17.97; C88 -2.81 4.52 19.38; C89 -2.87 3.18 20.09; N90 -3.15 2.03 19.23; C91 -4.51 1.52 19.25; C92 -5.56 2.49 18.72; H93 -2.01 4.53 18.63; H94 -3.74 4.74 18.85; H95 -2.61 5.33 20.09; H96 -1.91 3.02 20.61; H97 -3.63 3.21 20.88; H98 -4.54 0.60 18.66; H99 -4.78 1.23 20.28; H100 -5.31 2.79 17.69; H101 -5.61 3.40 19.33; H102 -6.55 2.04 18.71; C103 -0.60 -2.44 18.77; C104 -1.57 -1.32 19.12; N105 -0.95 0.01 19.05; C106 -0.16 0.30 20.26; C107 0.86 1.42 20.09; H108 0.29 -2.43 19.41; H109 -0.28 -2.36 17.73; H110 -1.09 -3.41 18.88; H111 -2.41 -1.37 18.42; H112 -1.99 -1.48 20.12; H113 -0.83 0.52 21.10; H114 0.38 -0.61 20.53; H115 1.55 1.20 19.28; H116 0.39 2.38 19.88; H117 1.43 1.53 21.01", "saddle 1": "Ge55 0.62 -0.43 15.33; O81 0.52 0.29 16.91; H82 0.13 -0.31 18.30; Si85 -1.42 1.25 18.06; H86 -2.09 0.58 16.94; H87 -0.48 2.37 17.94; C88 -2.58 4.39 19.28; C89 -2.43 3.02 19.94; N90 -2.68 1.89 19.05; C91 -4.01 1.29 19.12; C92 -5.16 2.24 18.80; H93 -1.85 4.51 18.47; H94 -3.57 4.54 18.84; H95 -2.40 5.19 20.01; H96 -1.42 2.95 20.35; H97 -3.11 2.95 20.80; H98 -4.03 0.45 18.41; H99 -4.17 0.86 20.12; H100 -5.04 2.67 17.81; H101 -5.22 3.05 19.53; H102 -6.11 1.71 18.82; C103 -0.69 -2.63 19.21; C104 -1.49 -1.34 19.14; N105 -0.62 -0.14 19.04; C106 -0.02 0.25 20.35; C107 1.21 1.12 20.17; H108 -0.05 -2.68 20.09; H109 -0.06 -2.72 18.32; H110 -1.37 -3.48 19.21; H111 -2.13 -1.38 18.26; H112 -2.14 -1.21 20.01; H113 -0.79 0.75 20.93; H114 0.25 -0.67 20.88; H115 1.96 0.61 19.56; H116 0.98 2.07 19.69; H117 1.65 1.33 21.15", "saddle 2": "Ge55 0.57 -0.55 15.26; O81 0.35 -0.16 16.97; H82 0.78 -0.60 18.89; Si85 -0.76 0.97 17.66; H86 -1.65 0.90 16.43; H87 0.14 2.17 17.77; C88 -2.15 3.97 19.37; C89 -1.85 2.52 19.74; N90 -2.09 1.58 18.65; C91 -3.38 0.91 18.68; C92 -4.60 1.82 18.82; H93 -1.53 4.28 18.53; H94 -3.19 4.11 19.08; H95 -1.94 4.64 20.22; H96 -0.79 2.48 20.02; H97 -2.41 2.23 20.63; H98 -3.47 0.34 17.74; H99 -3.43 0.16 19.49; H100 -4.68 2.53 18.00; H101 -4.58 2.37 19.76; H102 -5.51 1.21 18.83; C103 -0.28 -2.80 19.31; C104 -1.02 -1.48 19.24; N105 -0.10 -0.30 19.31; C106 0.16 0.11 20.70; C107 1.38 1.01 20.79; H108 0.29 -2.91 20.23; H109 0.40 -2.89 18.46; H110 -0.99 -3.63 19.24; H111 -1.59 -1.44 18.30; H112 -1.74 -1.37 20.05; H113 -0.73 0.60 21.08; H114 0.32 -0.79 21.32; H115 2.28 0.47 20.48; H116 1.27 1.88 20.14; H117 1.53 1.35 21.81", "the path's end": "Ge55 0.61 -0.60 15.23; O81 0.27 -0.13 16.94; H82 1.99 -0.04 18.57; Si85 -0.72 1.16 17.22; H86 -1.61 1.21 16.02; H87 0.09 2.41 17.30; C88 -1.90 3.16 19.95; C89 -1.31 1.76 19.86; N90 -1.66 1.06 18.62; C91 -2.72 0.05 18.70; C92 -4.06 0.61 19.14; H93 -1.52 3.78 19.14; H94 -2.99 3.14 19.88; H95 -1.62 3.63 20.90; H96 -0.22 1.81 19.94; H97 -1.65 1.14 20.70; H98 -2.82 -0.43 17.72; H99 -2.42 -0.75 19.39; H100 -4.40 1.40 18.46; H101 -4.02 1.02 20.15; H102 -4.82 -0.18 19.14; C103 1.43 -2.31 19.95; C104 0.91 -0.88 20.06; N105 1.79 0.16 19.55; C106 3.03 0.32 20.29; C107 3.82 1.51 19.78; H108 2.35 -2.46 20.52; H109 1.63 -2.56 18.91; H110 0.69 -3.02 20.33; H111 -0.04 -0.81 19.52; H112 0.70 -0.64 21.11; H113 2.76 0.47 21.34; H114 3.68 -0.58 20.27; H115 4.12 1.38 18.74; H116 3.21 2.42 19.84; H117 4.73 1.66 20.37"}, "notes_on_the_results": {"doubts": ["In saddle 1 the molecule comes within 3.0 Å of its periodic image, so the values are those of a crowded layer."]}, "run_times": ["search for the step's paths with the learned potential PET-MAD and D3(BJ) (117 atoms): 3,366 s on 16 vCPUs (AMD EPYC).", "first guesses at the step's saddles with the learned potential PET-MAD and D3(BJ) (117 atoms): 324 s on 16 vCPUs (AMD EPYC).", "searches for saddles and their ends with a learned potential, and not DFT, 3 runs (117 atoms): 55 to 174 s each on one shared H100.", "turning groups about their bonds, with no energies: 4 s on 4 vCPUs (AMD EPYC).", "relaxations with a learned potential, and not DFT, 2 runs (101 to 117 atoms): 47 to 59 s each on one shared H100.", "checks of the proposed structures with the learned potential PET-MAD and D3(BJ), 2 runs (117 atoms): 87 to 235 s each on 8 vCPUs (AMD EPYC).", "r²SCAN+rVV10 relaxation in our DFT code, with the learned potential PET-MAD choosing the steps, 10 runs (84 to 117 atoms): 74 to 293 s each on 16 vCPUs (AMD EPYC, Intel Xeon).", "r²SCAN+rVV10 single point in our DFT code, with a search for lower electronic states, 15 runs (84 to 117 atoms): 125 to 564 s each on 16 vCPUs (AMD EPYC, Intel Xeon, Intel Xeon 6975P-C).", "r²SCAN+rVV10 relaxation of a molecule in our DFT code, with the learned potential PET-MAD choosing the steps (33 atoms): 34 s on 16 vCPUs (AMD EPYC).", "r²SCAN+rVV10 single point of a molecule in our DFT code, with a search for lower electronic states (33 atoms): 33 s on 16 vCPUs (AMD EPYC).", "r²SCAN+rVV10 search for saddles and their ends in our DFT code, with the learned potential PET-MAD choosing the steps, 2 runs (117 atoms): 2,429 to 2,930 s each on 16 vCPUs (AMD EPYC).", "search for the lowest product with the learned potential PET-MAD and D3(BJ) (117 atoms): 482 s on 16 vCPUs (AMD EPYC).", "r²SCAN+rVV10 relaxation of a molecule in our DFT code, with the learned potential PET-MAD choosing the steps, 2 runs (16 atoms): 41 to 46 s each on 8 vCPUs (AMD EPYC, Intel Xeon).", "r²SCAN+rVV10 single point of a molecule in our DFT code, with a search for lower electronic states, 2 runs (16 atoms): 52 to 55 s each on 8 vCPUs (AMD EPYC, Intel Xeon).", "rev-vdW-DF2 single point in our DFT code, with a search for lower electronic states, 2 runs (84 to 101 atoms): 93 to 133 s each on 16 vCPUs (AMD EPYC).", "RPBE single point in our DFT code, with a search for lower electronic states, 2 runs (84 to 101 atoms): 112 to 369 s each on 16 vCPUs (AMD EPYC, Intel Xeon).", "HSE06-D3(BJ) single point in our DFT code, with a search for lower electronic states (101 atoms): 1,675 s on 16 vCPUs (Intel Xeon).", "a run of our DFT code that needed more memory (101 atoms): 1,488 s on 16 vCPUs (AMD EPYC).", "ωB97M-V single point in our DFT code, with a search for lower electronic states (101 atoms): 71 s on one H100.", "rev-vdW-DF2 single point of a molecule in our DFT code, with a search for lower electronic states (33 atoms): 24 s on 16 vCPUs (AMD EPYC).", "RPBE single point of a molecule in our DFT code, with a search for lower electronic states (33 atoms): 16 s on 16 vCPUs (AMD EPYC).", "HSE06-D3(BJ) single point of a molecule in our DFT code, with a search for lower electronic states (33 atoms): 10 s on one H200.", "ωB97M-V single point of a molecule in our DFT code, with a search for lower electronic states (33 atoms): 15 s on one H200.", "rev-vdW-DF2 single point of a molecule in our DFT code, with a search for lower electronic states (16 atoms): 77 s on 8 vCPUs (Intel Xeon).", "RPBE single point of a molecule in our DFT code, with a search for lower electronic states (16 atoms): 44 s on 8 vCPUs (Intel Xeon).", "HSE06-D3(BJ) single point of a molecule in our DFT code, with a search for lower electronic states (16 atoms): 76 s on 8 vCPUs (Intel Xeon).", "ωB97M-V single point of a molecule in our DFT code, with a search for lower electronic states (16 atoms): 150 s on 8 vCPUs (Intel Xeon).", "HSE06-D3(BJ) single point in our DFT code, with a search for lower electronic states (84 atoms): 27 s on one H200.", "ωB97M-V single point in our DFT code, with a search for lower electronic states (84 atoms): 67 s on one H200.", "rev-vdW-DF2 single points on 5 structures in our DFT code, with a search for lower electronic states (117 atoms): 881 s on 16 vCPUs (AMD EPYC).", "RPBE single points on 5 structures in our DFT code, with a search for lower electronic states (117 atoms): 1,289 s on 16 vCPUs (Intel Xeon).", "HSE06-D3(BJ) single points on 5 structures in our DFT code, with a search for lower electronic states (117 atoms): 133 s on one H100.", "ωB97M-V single points on 5 structures in our DFT code, with a search for lower electronic states (117 atoms): 359 s on one H100.", "r²SCAN+rVV10 force constants by finite differences in our DFT code, 7 runs (33 to 117 atoms): 450 to 3,895 s each on 16 vCPUs (AMD EPYC, Intel Xeon).", "r²SCAN+rVV10 force constants by finite differences in our DFT code (16 atoms): 563 s on 8 vCPUs (Intel Xeon)."]}